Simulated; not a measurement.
{"material": "amorphous SiO₂/largely crystalline HfO₂ with an oxide layer of 75% Sn and 25% Ce", "family": "dipole layers between amorphous silica and largely crystalline hafnia", "design": {"dopant": "Sn", "codopant": "Ce", "share": 25}, "added_cations_1e14_per_cm2": {"Ce": 1.81, "Sn": 5.44}, "method": "Learned potentials made this structure. NEP89 quenched the two films, and PET-MAD relaxed them, and then, with every mass set to 25 u, melted the middle of the stack at 5000 K, held it at 3200 K for 4.5 ps, cooled it to 1400 K in 9 ps and then to 100 K, and relaxed it. r²SCAN at 500 eV (PAW, Γ point, dipole correction) then relaxed it for up to 12 steps, towards 0.12 eV/Å. Atoms tagged 0 stayed where the potentials put them, and those tagged 2 moved as one body. The undoped stacks' and crystalline oxides' values were calculated beforehand in the DFT code, with the same PAW files. A threshold shift is the vacuum step of a blank, which is the same stack with a layer of HfO₂, less this stack's.", "check_against_measurements": "This method missed its check: for six elements, differences between mean shifts were 0.32 V off, where 0.25 was allowed and predicting no change gives 0.44. That supports a large change's direction, and not its size. The other quantities are unchecked. No measured shift was compared for Ce. No measured shift was compared for Sn.", "limits": "There is no silicon channel, gate metal or fixed charge, and the layer was put at the interface by hand. The potentials have no explicit long-range electrostatics. PET-MAD's energies favour large dipoles more than r²SCAN's do, so it probably exaggerates differences between layers. The slab's free faces can set its gap. The melt's height is fixed by an assumed volume for each oxide, which the added thickness mostly repeats.", "note": "This is one small glass. Its step scatters from glass to glass by 0.6 to 1.2 V, depending on the layer, so only the mean of many is a prediction. A state's shares are as the DFT code divides it among the atoms, and another division would give other shares.", "zero_of_the_shifts": "The blank only adds HfO₂ to HfO₂, which should shift nothing, yet its vacuum step lies 0.26 ± 0.05 V from that of the stack with no layer, for an unknown cause. So the zero of these shifts is unsure by about that much, and those from the blank were mostly more negative than the measured ones. This layer's mean shift is negative from the blank and positive from the stack with no layer, so the calculation doesn't show which way it moves a threshold.", "threshold_shift_of_all_cells_V": {"mean": -0.17, "standard_error": 0.061, "cells": 120, "mean_from_the_stack_with_no_layer": 0.108}, "r2SCAN": {"vacuum_step_hafnia_less_silica_eV": -1.312, "slab_gap_eV": 1.238, "highest_filled_state_shares": {"Si": 0.0, "O": 0.92, "Hf": 0.01, "Sn": 0.02, "Ce": 0.05}, "lowest_empty_state_shares": {"Si": 0.0, "O": 0.04, "Hf": 0.0, "Sn": 0.0, "Ce": 0.96}, "threshold_shift_V": -0.228, "largest_force_left_eV_per_angstrom": 0.069, "dopants": {"Ce": {"effective_coordination_number": 3.94, "oxygen_bond_angstrom": 2.181, "share_of_its_oxygens_on_Si": 0.25, "share_of_its_oxygens_on_Hf": 0.33}, "Sn": {"effective_coordination_number": 4.83, "oxygen_bond_angstrom": 2.002, "share_of_its_oxygens_on_Si": 0.26, "share_of_its_oxygens_on_Hf": 0.35}}, "Si_O_Si_bridges": 44, "oxygens_on_one_Si": 8, "O_O_bonds": 0}, "structure_from_the_learned_potentials": {"cell_angstrom": [10.5, 10.5, 30.0], "elements": "Si O Si O O O O Si Si Si O Si Si O O O O O Si O O O Si Si O O Si O O Si Si O Si O O O O O Si O O Si O O O O O Si Si O O O O Si Si O O O O O O Si Si O O O O Si O Si O O O Hf Hf O Hf Hf O Hf Hf O O O O O O O O O Hf Hf Hf O O O O O O O Hf Hf Hf Hf O O O O Hf O O O Hf O O Hf O O O O O Hf O O O O O Hf O O O O Hf O Hf Hf Hf Hf O O O O O Hf Sn O Ce O Sn Sn O O O O Sn O O Sn O O O Sn O O O O Ce O", "tags": "111110010000110110011101010101100001001110000101001011000001110010111011222111211211211111222111121211121212111112122212112122121112111112111221111111111111111111111111", "positions_angstrom": [[6.505, 6.742, 9.944], [2.188, 9.68, 14.937], [1.824, 4.355, 10.822], [9.448, 2.622, 15.65], [7.204, 0.325, 9.915], [4.228, 0.771, 6.191], [3.615, 0.023, 8.546], [10.272, 6.492, 10.329], [8.544, 1.323, 6.307], [1.654, 8.799, 6.812], [7.317, 7.693, 6.289], [6.32, 3.353, 6.344], [8.025, 5.504, 11.869], [7.589, 3.193, 10.0], [10.498, 6.438, 8.733], [6.492, 5.688, 11.265], [8.768, 5.946, 10.507], [3.289, 8.769, 6.642], [4.272, 9.977, 7.161], [6.923, 8.126, 10.668], [1.027, 4.519, 14.108], [6.242, 7.863, 13.35], [1.027, 1.058, 6.023], [6.058, 3.008, 9.406], [3.034, 5.487, 8.208], [5.353, 1.917, 10.417], [7.544, 6.204, 6.931], [10.378, 7.902, 11.102], [8.376, 9.32, 8.172], [6.37, 0.892, 11.173], [8.396, 2.736, 11.378], [3.107, 3.1, 7.318], [0.102, 6.146, 7.153], [7.594, 2.522, 5.759], [7.888, 10.376, 5.892], [9.886, 2.136, 11.156], [9.104, 5.886, 6.624], [1.35, 9.315, 8.353], [4.816, 4.442, 15.337], [9.814, 10.417, 9.957], [0.682, 5.444, 11.137], [2.081, 4.222, 7.853], [1.308, 1.248, 7.628], [0.946, 4.78, 6.845], [2.177, 1.953, 5.245], [2.074, 3.195, 11.827], [8.712, 1.345, 7.952], [6.898, 8.777, 12.175], [7.343, 9.203, 6.892], [6.665, 4.953, 6.351], [5.703, 6.647, 18.639], [1.139, 9.95, 5.764], [5.905, 10.116, 12.06], [4.059, 5.513, 9.455], [8.544, 0.18, 9.076], [5.803, 9.532, 7.283], [6.145, 2.661, 7.822], [0.892, 7.412, 6.503], [7.179, 6.339, 8.51], [8.447, 4.026, 12.329], [1.538, 3.775, 9.315], [0.23, 0.736, 11.004], [2.012, 0.276, 8.74], [4.918, 3.121, 5.507], [3.189, 5.359, 10.835], [10.025, 1.533, 5.663], [1.666, 0.801, 10.232], [10.011, 8.772, 12.429], [5.12, 4.309, 9.405], [3.613, 2.255, 6.018], [4.902, 6.88, 9.602], [8.424, 9.196, 12.508], [2.045, 9.687, 22.906], [9.051, 8.015, 24.037], [0.312, 5.579, 22.428], [2.955, 6.907, 14.594], [9.06, 2.629, 21.751], [8.912, 2.166, 17.527], [9.06, 4.589, 22.934], [3.865, 5.573, 18.519], [5.565, 7.922, 20.235], [7.301, 6.77, 24.165], [2.188, 4.446, 18.78], [7.412, 1.157, 21.644], [5.549, 1.623, 23.611], [1.969, 1.836, 19.838], [9.013, 9.732, 18.944], [5.084, 4.119, 19.153], [9.024, 1.725, 19.724], [7.49, 8.206, 16.049], [3.792, 0.288, 23.444], [7.293, 0.287, 23.455], [5.548, 8.024, 24.03], [3.861, 8.951, 20.715], [3.781, 3.639, 21.469], [0.277, 3.654, 21.372], [7.96, 3.844, 18.038], [3.803, 9.21, 24.747], [8.944, 0.238, 16.324], [9.051, 1.619, 23.627], [0.338, 0.332, 19.687], [1.927, 2.652, 17.844], [3.833, 0.354, 19.698], [3.811, 5.582, 22.427], [3.802, 6.378, 20.508], [2.05, 1.623, 23.609], [7.45, 6.316, 20.507], [2.04, 7.117, 22.23], [6.845, 4.866, 19.184], [3.703, 1.118, 21.627], [0.106, 3.933, 17.544], [5.561, 1.58, 20.051], [2.034, 2.688, 21.81], [5.562, 4.596, 22.924], [0.7, 1.716, 13.7], [0.29, 0.285, 23.454], [5.542, 7.116, 22.224], [3.801, 6.768, 24.168], [5.505, 9.741, 19.023], [0.297, 9.205, 24.755], [7.315, 8.933, 20.62], [7.177, 0.353, 19.7], [7.29, 9.208, 24.755], [8.427, 6.47, 13.056], [2.06, 4.593, 22.925], [0.302, 6.765, 24.174], [7.277, 3.751, 21.104], [7.316, 5.58, 22.426], [0.284, 6.285, 20.406], [2.079, 2.42, 15.881], [5.765, 5.642, 14.7], [5.55, 9.688, 22.895], [5.358, 1.327, 16.687], [0.259, 8.94, 20.665], [0.56, 5.797, 18.349], [9.082, 7.875, 20.282], [5.502, 2.66, 21.778], [2.047, 8.019, 24.035], [3.634, 1.502, 13.372], [5.091, 10.43, 15.395], [0.228, 1.11, 21.608], [9.054, 7.112, 22.229], [9.045, 9.683, 22.909], [2.11, 7.999, 20.311], [2.302, 2.968, 13.802], [8.518, 5.44, 15.743], [0.356, 0.661, 15.295], [4.043, 5.029, 16.626], [3.819, 10.163, 13.887], [10.195, 4.493, 15.489], [2.073, 9.834, 19.233], [7.42, 1.681, 12.12], [5.517, 3.047, 15.776], [2.204, 7.034, 18.525], [9.002, 8.84, 17.092], [0.379, 1.29, 17.81], [3.746, 1.429, 17.879], [1.348, 7.817, 15.262], [3.869, 4.28, 14.011], [3.741, 8.585, 12.674], [10.466, 8.159, 13.846], [7.444, 6.74, 14.763], [0.678, 6.224, 16.34], [9.356, 7.143, 18.391], [0.4, 8.97, 16.594], [7.061, 1.192, 17.78], [4.156, 6.597, 13.03], [0.29, 10.208, 12.262]]}, "structure_after_r2SCAN": {"cell_angstrom": [10.5, 10.5, 30.0], "elements": "Si O Si O O O O Si Si Si O Si Si O O O O O Si O O O Si Si O O Si O O Si Si O Si O O O O O Si O O Si O O O O O Si Si O O O O Si Si O O O O O O Si Si O O O O Si O Si O O O Hf Hf O Hf Hf O Hf Hf O O O O O O O O O Hf Hf Hf O O O O O O O Hf Hf Hf Hf O O O O Hf O O O Hf O O Hf O O O O O Hf O O O O O Hf O O O O Hf O Hf Hf Hf Hf O O O O O Hf Sn O Ce O Sn Sn O O O O Sn O O Sn O O O Sn O O O O Ce O", "tags": "111110010000110110011101010101100001001110000101001011000001110010111011222111211211211111222111121211121212111112122212112122121112111112111221111111111111111111111111", "positions_angstrom": [[6.485, 6.768, 9.924], [2.06, 9.807, 14.943], [1.819, 4.408, 10.801], [9.308, 2.768, 15.606], [7.203, 0.348, 9.905], [4.228, 0.771, 6.191], [3.615, 0.023, 8.546], [10.263, 6.538, 10.322], [8.544, 1.323, 6.307], [1.654, 8.799, 6.812], [7.317, 7.693, 6.289], [6.32, 3.353, 6.344], [7.999, 5.545, 11.864], [7.585, 3.24, 9.986], [10.498, 6.438, 8.733], [6.476, 5.721, 11.243], [8.769, 5.983, 10.518], [3.289, 8.769, 6.642], [4.272, 9.977, 7.161], [6.885, 8.163, 10.637], [0.901, 4.654, 14.047], [6.168, 7.924, 13.294], [1.027, 1.058, 6.023], [6.059, 3.043, 9.395], [3.034, 5.487, 8.208], [5.353, 1.962, 10.41], [7.544, 6.204, 6.931], [10.359, 7.96, 11.073], [8.376, 9.32, 8.172], [6.371, 0.934, 11.152], [8.392, 2.783, 11.36], [3.107, 3.1, 7.318], [0.102, 6.146, 7.153], [7.594, 2.522, 5.759], [7.888, 10.376, 5.892], [9.876, 2.185, 11.107], [9.104, 5.886, 6.624], [1.35, 9.315, 8.353], [4.682, 4.579, 15.309], [9.817, 10.438, 9.954], [0.704, 5.519, 11.128], [2.081, 4.222, 7.853], [1.308, 1.248, 7.628], [0.946, 4.78, 6.845], [2.177, 1.953, 5.245], [2.04, 3.256, 11.818], [8.712, 1.345, 7.952], [6.851, 8.833, 12.13], [7.343, 9.203, 6.892], [6.665, 4.953, 6.351], [5.533, 6.82, 18.602], [1.139, 9.95, 5.764], [5.874, 10.172, 12.03], [4.063, 5.539, 9.442], [8.544, 0.18, 9.076], [5.803, 9.532, 7.283], [6.145, 2.661, 7.822], [0.892, 7.412, 6.503], [7.179, 6.339, 8.51], [8.431, 4.068, 12.319], [1.527, 3.796, 9.313], [0.223, 0.784, 10.989], [2.012, 0.276, 8.74], [4.918, 3.121, 5.507], [3.198, 5.387, 10.819], [10.025, 1.533, 5.663], [1.664, 0.822, 10.226], [9.973, 8.832, 12.393], [5.136, 4.352, 9.378], [3.613, 2.255, 6.018], [4.888, 6.916, 9.568], [8.382, 9.239, 12.469], [1.877, 9.848, 22.856], [8.883, 8.176, 23.986], [0.144, 5.74, 22.378], [2.907, 7.096, 14.644], [8.896, 2.789, 21.706], [8.76, 2.319, 17.48], [8.893, 4.75, 22.884], [3.709, 5.742, 18.476], [5.406, 8.094, 20.191], [7.134, 6.931, 24.114], [2.044, 4.604, 18.72], [7.244, 1.328, 21.6], [5.381, 1.784, 23.561], [1.812, 1.992, 19.797], [8.848, 9.884, 18.91], [4.924, 4.291, 19.122], [8.863, 1.885, 19.681], [7.368, 8.332, 15.976], [3.624, 0.449, 23.393], [7.125, 0.448, 23.405], [5.381, 8.185, 23.98], [3.698, 9.117, 20.68], [3.612, 3.803, 21.427], [0.11, 3.818, 21.326], [7.799, 3.998, 18.007], [3.636, 9.371, 24.696], [8.793, 0.381, 16.305], [8.884, 1.78, 23.576], [0.176, 0.489, 19.646], [1.777, 2.802, 17.812], [3.666, 0.511, 19.66], [3.644, 5.743, 22.376], [3.627, 6.543, 20.462], [1.883, 1.784, 23.558], [7.295, 6.485, 20.457], [1.872, 7.277, 22.18], [6.686, 5.02, 19.146], [3.53, 1.283, 21.583], [-0.05, 4.075, 17.518], [5.389, 1.741, 20.01], [1.868, 2.848, 21.77], [5.394, 4.757, 22.873], [0.581, 1.843, 13.645], [0.123, 0.446, 23.404], [5.374, 7.276, 22.174], [3.633, 6.929, 24.117], [5.342, 9.904, 18.984], [0.129, 9.366, 24.705], [7.154, 9.104, 20.59], [7.012, 0.521, 19.664], [7.123, 9.369, 24.705], [8.36, 6.518, 13.055], [1.893, 4.754, 22.875], [0.134, 6.925, 24.123], [7.108, 3.917, 21.05], [7.149, 5.741, 22.376], [0.11, 6.44, 20.351], [1.93, 2.598, 15.847], [5.651, 5.766, 14.691], [5.382, 9.849, 22.844], [5.208, 1.46, 16.658], [0.093, 9.102, 20.631], [0.408, 5.945, 18.303], [8.919, 8.033, 20.233], [5.331, 2.821, 21.731], [1.88, 8.18, 23.985], [3.536, 1.625, 13.427], [4.977, 10.52, 15.399], [0.064, 1.276, 21.561], [8.886, 7.273, 22.178], [8.877, 9.844, 22.859], [1.948, 8.161, 20.264], [2.177, 3.091, 13.794], [8.424, 5.581, 15.734], [0.209, 0.81, 15.26], [3.912, 5.167, 16.593], [3.692, 10.284, 13.914], [10.088, 4.62, 15.45], [1.908, 9.991, 19.194], [7.427, 1.714, 12.1], [5.362, 3.17, 15.729], [2.043, 7.198, 18.478], [8.845, 8.997, 17.049], [0.228, 1.442, 17.773], [3.586, 1.566, 17.829], [1.24, 7.951, 15.26], [3.733, 4.439, 13.986], [3.643, 8.725, 12.679], [10.414, 8.183, 13.795], [7.345, 6.841, 14.726], [0.583, 6.34, 16.297], [9.205, 7.309, 18.334], [0.235, 9.092, 16.54], [6.897, 1.36, 17.746], [4.055, 6.727, 13.046], [0.263, 10.264, 12.258]]}, "run_times": ["melt and quench of 2 cells with the learned potential PET-MAD, 64 runs (168 atoms): 2,030 to 7,468 s each on 4 vCPUs (AMD EPYC, Intel Xeon).", "r²SCAN relaxation, 128 runs (168 atoms): 374 to 7,427 s each on 16 vCPUs (AMD EPYC, Intel Xeon).", "HSE06 single point, 3 runs (168 atoms): 549 to 1,929 s each on 16 vCPUs (AMD EPYC, Intel Xeon)."]}